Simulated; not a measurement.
{"formula": "CrCl3", "space_group": "C2/m", "property": "refractive index and optical absorption", "method": {"name": "r²SCAN+U+rVV10 by independent particles, moved to HSE06's gap, without excitons, local fields, phonons or spin–orbit coupling", "program": "dft", "known_error": "We have no test on magnets, and in our tests on 54 other crystals with direct gaps over 1.2 eV, it missed the refractive index measured below the gap by 3% on average."}, "notes": ["In a magnet one shift for all transitions is crude, and those within an ion's own shell, which colour many such crystals, are missing. Local fields would lower the index and the absorption most for light polarised perpendicular to its layers. In our tests on four layered semiconductors, that index less the one within the layers was 0.2 to 0.6 too high, so a large birefringence may be half the real one, and a small one many times too small or of the wrong sign.", "The onsets share the error of HSE06's gap. In our tests on 44 magnetic insulators of 3d metals, HSE06 missed the measured gap, mostly an edge of absorption, by 0.7 eV on average, and was usually too wide.", "Coordinates of k are in the reciprocal axes of the conventional cell.", "The remaining notes are on the crystal's structure and ground state.", "In our tests on five chlorides and bromides, the gap in r²SCAN with a U was up to 1.5 eV too narrow.", "r²SCAN+U+rVV10 can choose the wrong magnetic order, or give one to a crystal that really has none."], "caution": "The crystal's structure or ground state is in some doubt; see the notes after the results.", "structure": {"cell": {"a": 5.976, "b": 10.345, "c": 6.086, "beta": 108.55}, "sites": [["Cr", "4g", 0, 0.1666, 0], ["Cl", "4i", 0.2211, 0, 0.2331], ["Cl", "8j", 0.251, 0.3236, 0.2307]], "relaxed_in": "r²SCAN+U+rVV10 (U = 1 eV on Cr)", "starting_structure": "a calculated one from the Materials Project"}, "values": {"refractive_index_at_long_wavelengths": 1.99, "electronic_permittivity": 3.95, "refractive_index_at_589_nm": 2.05, "refractive_index_at_589_nm_by_polarisation": {"perpendicular to the ab plane": 1.99, "along a": 2.08, "along b": 2.08}, "birefringence_at_long_wavelengths": 0.078, "birefringence_at_589_nm": 0.092, "abbe_number": 21, "onset_of_direct_absorption_at_1_per_μm_eV": 3.99, "onset_above_band_gap_eV": 0.13, "onset_of_direct_absorption_at_10_per_μm_eV": 4.16, "direct_absorption_at_589_nm_per_μm": 0, "efficiency_of_an_ideal_solar_cell_0.5_μm_thick_by_direct_absorption_percent": 0.0}, "measured": ["Measured: refractive index 2 (at 589 nm, only one index listed)."], "ground_state": {"method": "r²SCAN+U+rVV10", "program": "dft", "energy_above_hull_meV_per_atom": 0, "magnetic_order": "ferromagnetic", "kind_of_order_is_decided_in_this_method": false}, "notes_on_the_results": {"notes": ["Every transition is moved up by 1.26 eV, which makes the least direct gap 3.92 eV, as in HSE06. The band gap in HSE06 is 3.86 eV, and without phonons nothing is absorbed between the two.", "The transition across r²SCAN+U+rVV10's least direct gap, at the zone-boundary point k = (0, 1, 0), is forbidden or nearly so: its Kane energy 2|p|²/m is under 0.01 eV. The first transition at that point whose mean Kane energy is 1 eV or more lies 1.05 eV higher.", "The polarisations' onsets lie close together: their spread, from where one reaches 1 per μm to where all do, is 0.05 eV.", "Up to 11 eV, the mean ε₂, smoothed, has peaks of 1.9 at 4.4 eV, 4.9 at 5.7 eV, 5.1 at 6.4 eV and 3.8 at 7.3 eV.", "The remaining notes are on the crystal's structure and ground state.", "The magnetic order is undecided, since the lowest states are too close to rank with confidence.", "The gap depends on the order: in r²SCAN+U+rVV10 and on the same k-points, another state, with opposed spins and no net moment, has a gap that is 0.20 eV wider."]}, "run_times": {"this_property": ["HSE06 single point with band energies (8 atoms, 36 k-points, bands at 7 k-points, spin-polarised): 26 s on 16 vCPUs (AMD EPYC).", "r²SCAN+U+rVV10 single point with independent-particle optics, 2 runs (8 atoms, 240 k-points, spin-polarised): 25 s (1 k-point for the optics, 26 empty bands) and 3.4 min (44 empty bands) on 16 vCPUs (AMD EPYC).", "Together these used 68 vCPU-minutes."]}}